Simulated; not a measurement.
{"formula": "AgMnO2", "space_group": "Cmcm", "property": "magnetic ordering temperature, exchange couplings and magnons", "method": {"name": "r²SCAN linear response, with a classical Monte Carlo", "program": "The DFT code and UppASD 6.0.2"}, "notes": ["These values belong to the calculated collinear order, which may well not be the real one, and another order would have others.", "The spins are turned slightly, with all the electrons free to relax, and the energy is mapped on E = −Σ J e·e over pairs of unit vectors, so a positive J favours parallel spins.", "The response leaves out the U with which the crystal was relaxed.", "The model leaves out anisotropy, which can hold a collinear order against a small gain.", "The Curie–Weiss temperature is much rougher than an ordering temperature, and can have the wrong sign where couplings compete.", "A coupling's neighbours are the number of such pairs that an atom of its first site has, on average.", "With the same couplings, quantum spins S would have mean-field and Curie–Weiss temperatures (S + 1)/S times as large as these classical ones.", "The remaining notes are on the crystal's structure and ground state.", "In our tests on oxides, the gap in r²SCAN with a U missed measured ones by 0.5 eV on average, and was about as often too wide as too narrow.", "r²SCAN+U can choose the wrong magnetic order, or give one to a crystal that really has none.", "With a U, an order of the d orbitals can distort a crystal far more than it really does."], "caution": "Some of these results are doubtful; see the notes after them.", "values": {"neel_temperature_K": null, "mean_field_temperature_K": null, "curie_weiss_temperature_K": -204, "model_keeps_the_order": false, "magnon_bandwidth_meV": null, "mean_spins_with_what_they_induce_μB": {"Mn": 3.95}, "chief_couplings": [{"pair": "Mn–Mn", "distance_Å": 2.9, "neighbours": 2, "spins": "opposed", "J_meV": -20.8}, {"pair": "Mn–Mn", "distance_Å": 3.15, "neighbours": 2, "spins": "opposed", "J_meV": -1.6}, {"pair": "Mn–Mn", "distance_Å": 3.15, "neighbours": 2, "spins": "parallel", "J_meV": -1.2}, {"pair": "Mn–Mn", "distance_Å": 5.6, "neighbours": 2, "spins": "parallel", "J_meV": -1.1}, {"pair": "Mn–Mn", "distance_Å": 6.21, "neighbours": 2, "spins": "parallel", "J_meV": -1.2}, {"pair": "Mn–Mn", "distance_Å": 6.31, "neighbours": 4, "spins": "opposed", "J_meV": 0.6}, {"pair": "Mn–Mn", "distance_Å": 6.97, "neighbours": 8, "spins": "half opposed", "J_meV": -0.26}]}, "structure": {"cell": {"a": 2.901, "b": 5.603, "c": 12.427}, "sites": [["Ag", "4c", 0, 0.3718, 0.25], ["Mn", "4a", 0, 0, 0], ["O", "8f", 0, 0.3632, 0.0823]], "relaxed_in": "r²SCAN+U (U = 1.7 eV on Mn)", "starting_structure": "a calculated one from the Materials Project"}, "ground_state": {"method": "r²SCAN+U", "program": "dft", "energy_above_hull_meV_per_atom": 0, "magnetic_order": "antiferromagnetic"}, "notes_on_the_results": {"notes": ["In this calculation it is an insulator.", "All of one atom's couplings add up to: Mn +34.6 meV. In such a sum each counts as positive where it favours this order. The model fades them out between 7 and 14 Å, and each sum is of the faded ones, though the chief couplings are given whole. Pairs that the crystal's symmetry relates have different couplings in this order, which no Heisenberg model on a rigid lattice would give. The couplings are therefore averaged, and then add up to: Mn +33.6 meV. In the model, parallel spins lie 43 meV per spin above this order, with the structure held.", "Cooled in UppASD, the model ends in a spiral or canted state, 6.7 meV per spin below this order. That gain is 28.6% of the cooled state's energy. In that state the Mn–Mn pairs at 6.21 Å that are parallel in this order have a mean cosine of −1.00, and the Mn–Mn pairs at 6.31 Å that are opposed in this order have a mean cosine of +1.00. That is for the averaged couplings. With those that were calculated, a small turn lowers this order's energy markedly, so a canted state or another order may lie lower.", "In a classical Monte Carlo (UppASD) the cooled state orders at 75 K, against 182 K in mean field. Since that state isn't the collinear order that was calculated, neither of its temperatures is given as a value. Couplings from small turns may not hold so far from the calculated order, so they suggest only that turning some spins would lower it. In one direction its order has next to no stiffness, since its layers or chains are hardly coupled or since couplings cancel, and a lone layer or chain of such spins never quite orders. So the Monte Carlo's figure is only an estimate: the temperature at which the order spreads across the finite sample that was simulated, or across one of its layers. Whether and where the real crystal orders would depend on its anisotropy and on quantum fluctuations, which are left out.", "The response is on a k-mesh of 64 points, with a smearing of 0.05 eV.", "For Cr, Mn, Fe and Ni, r²SCAN's couplings are usually too strong (judging by Alaei et al., arXiv:2504.15764). Classical spins order too low, which partly hides that in the temperature.", "The remaining notes are on the crystal's structure and ground state.", "The crystal's relaxation began in space group P6_3/mmc with 8 atoms in the primitive cell, and didn't keep that symmetry.", "Against the structure on which the magnetic orders were first compared, the lowest one's relaxation strains the crystal by up to 5.6% and shifts atoms by up to 0.20 Å."]}, "run_times": {"this_property": ["r²SCAN single point (32 atoms, 48 k-points, spin-polarised, light settings): 25 s on 16 vCPUs (AMD EPYC).", "r²SCAN single point with exchange couplings (32 atoms, 64 k-points, spin-polarised): 15 min on 16 vCPUs (Intel Xeon).", "UppASD, classical Heisenberg Monte Carlo temperature scan with the model's ground state (8 spins and 896 couplings per cell, supercells of some thousands of spins): 4.2 min on 2 vCPUs (AMD EPYC).", "Together these used 4.2 vCPU-hours."]}}